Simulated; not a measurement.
{"formula": "TlSn2Cl5", "space_group": "I4/mcm", "property": "orbital make-up of the electronic states", "method": {"name": "r²SCAN+rVV10, with Löwdin's projections of the states", "program": "our DFT code", "known_error": "In our tests on 61 crystals, our DFT code and VASP agreed within 0.05 eV on a centre and 1 point on a share nine times in ten, but another choice of orbitals often changes a share by 10 to 60% of itself, and typically moves a centre by 0.1 eV, or by 0.3 for an early metal's d and 0.7 for a metal's p."}, "notes": ["Our DFT code projects the states on free atoms' orbitals, made orthogonal by Löwdin's method, and our own script averages over energy, so counts and shares are approximate.", "A shell's centre is the mean energy of the middle 80% of its filled states, over all its element's atoms, and its marks are the means around their 10% and 90% points. Its count includes its share of the bonds, so a formally empty shell has one too.", "Energies are from the valence-band top, and states are counted down to −17 eV. A shell may have gaps between its marks, so its centre is a mean and needn't be a level. Weight in a distant band can pull a mark far out, and the centre too.", "The shares of the highest filled and the lowest empty state are means over any states that are degenerate with them. Those within 0.3 eV can differ, since a flatter band nearby can outweigh that state.", "The rest of the states lies in shells that aren't named, such as most elements' outer s, or in no orbital, as between the atoms.", "These states are calculated without spin–orbit coupling, which would split Sn 5p and Tl 6p.", "The remaining notes are on the crystal's structure and ground state.", "Without spin–orbit coupling, the gap in r²SCAN+rVV10 of a halide of Tl or Pb is typically about 10% too narrow."], "values": {"filled_shells": {"Tl 6s": {"electrons_per_atom": 2.0, "centre_eV": -3.12, "lower_mark_eV": -4.7, "upper_mark_eV": -0.8}, "Tl 6p": {"electrons_per_atom": 0.7, "centre_eV": null, "lower_mark_eV": null, "upper_mark_eV": -1.6}, "Sn 5s": {"electrons_per_atom": 1.9, "centre_eV": -4.3, "lower_mark_eV": -7.3, "upper_mark_eV": -0.2}, "Sn 5p": {"electrons_per_atom": 1.4, "centre_eV": null, "lower_mark_eV": null, "upper_mark_eV": -1.1}, "Cl 3p": {"electrons_per_atom": 5.4, "centre_eV": -2.29, "lower_mark_eV": -4.4, "upper_mark_eV": -0.9}}, "shares_within_0.3_eV_of_the_valence_band_top_percent": {"Cl 3p": 61, "Sn 5s": 29, "Sn 5p": 7, "Tl 6s": 2, "the rest": 1}, "shares_within_0.3_eV_of_the_conduction_band_bottom_percent": {"Sn 5p": 80, "Cl 3p": 8, "Tl 6p": 3, "the rest": 8}, "shares_of_the_highest_filled_state_percent": {"Cl 3p": 64, "Sn 5s": 29, "Sn 5p": 6, "the rest": 1}, "shares_of_the_lowest_empty_state_percent": {"Sn 5p": 96, "the rest": 4}}, "structure": {"cell": {"a": 7.959, "c": 13.709}, "sites": [["Tl", "4a", 0, 0, 0.25], ["Sn", "8h", 0.1744, 0.6744, 0], ["Cl", "4c", 0, 0, 0], ["Cl", "16l", 0.1652, 0.6652, 0.3635]], "relaxed_in": "r²SCAN+rVV10", "starting_structure": "a calculated one, made by putting other elements into a structure from the Materials Project or the Crystallography Open Database and relaxing it with the learned potential PET-OMat"}, "ground_state": {"method": "r²SCAN+rVV10", "program": "our DFT code", "energy_above_hull_meV_per_atom": 0, "magnetic_order": "none"}, "notes_on_the_results": {"notes": ["Part of Tl 6p lies far down, among the s bands, which pull its lower mark down to −14.8 eV, and can pull its centre too, which comes out at −5.33 eV, so neither is given as a value.", "Part of Sn 5p lies far down, among the s bands, which pull its lower mark down to −14.7 eV, and can pull its centre too, which comes out at −4.65 eV, so neither is given as a value."]}, "run_times": {"this_property": ["Our DFT code, r²SCAN+rVV10 single point with density of states (16 atoms, 4×4×4 k-mesh, 8×8×8 k-mesh for the density of states): 34 s on 16 vCPUs (Intel Xeon)."]}}